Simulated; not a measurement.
{"material": "amorphous Si₅₄Sr₄₀Al₆ oxide", "family": "silicate glasses and oxynitrides", "design": {"base": "Si", "second": "Sr", "second_percent": 40, "third": "Al", "third_percent": 6, "fourth": null, "fourth_percent": 0, "nitrogen": 0}, "nominal_atomic_percent": {"Al": 2.33, "O": 61.09, "Si": 21.01, "Sr": 15.56}, "method": "One cell of this glass, which learned potentials quenched from the melt and DFT then relaxed. One cell's values scatter about the glass's. Springs kept the hot anions from pairing. So fast a quench leaves more disorder than a real glass has, and the composition may really crystallise or unmix. VASP then calculated the cells in r²SCAN+rVV10 at one k-point, without spin. A cell counts as relaxed if no force is over 0.15 eV/Å. A learned potential proposes how the ions follow a strain or a field, and directions in which it slides are pinned. That can leave one cell's modulus a fifth too high. The moduli are Voigt's averages, an upper bound. Neighbours are counted within 1.32 times the cation's usual distance to its three nearest anions, and their means are over the cations. The mean bond length averages each kind of bond's median. The formation energy is from the elements' crystals and molecules, whose runs had their own cutoff and k-meshes, with no correction. The electrons' responses are plain r²SCAN's. The spectrum is of independent electrons on a finer mesh, with the empty bands raised by HSE06's shift. Tauc's line is fitted where α is 30,000 to 200,000 per cm, and no gap is given where it ends well below the cells' lowest transitions. The index is at 633 nm, from ε∞ in a finite field, with that spectrum's dispersion.", "check_against_measurements": {"summary": "Against measurements on dense films and bulk glasses of oxides and oxynitrides, this method's mean error, and its root-mean-square error in a change, were: density 1% low and 5% (45 cases); Young's modulus 18% low and 21% (29 cases); index 1% high and 3% (34 cases); dielectric constant κ 3% low and 37% (76 cases); Tauc gap 13% low and 23% (31 cases, and 1 with no value). Over amorphous materials of all sorts, they were 1% high and 2% for 50 bond lengths, and 1% high and 13% for 53 coordination numbers. No formation energy or thermal conductivity was compared.", "properties": {"density": {"bar": "met", "least_change_taken_as_resolved": "12%"}, "Young's modulus": {"bar": "missed, with an error in a change of 21% (23% among films), against a bar of 11% and 64% for predicting no change", "least_change_taken_as_resolved": "26%"}, "refractive index": {"bar": "missed, with an error in a change of 4.1% among films, against a bar of 3.5% and 19% for predicting no change", "least_change_taken_as_resolved": "7%"}, "dielectric constant κ": {"bar": "missed, with an error in a change of 37% (45% among films), against a bar of 15% and 90% for predicting no change", "least_change_taken_as_resolved": "57%"}, "Tauc gap": {"bar": "missed, with an error in a change of 23%, against a bar of 9% and 39% for predicting no change", "least_change_taken_as_resolved": "26%"}, "mean bond length": {"bar": "missed, with an error in a change of 2.7% among films, against a bar of 2% and 22% for predicting no change", "least_change_taken_as_resolved": "4%"}, "mean coordination number": {"bar": "missed, with an error in a change of 13% (15% among films), against a bar of 10% and 69% for predicting no change", "least_change_taken_as_resolved": "17%"}}}, "atoms_in_the_cell": {"Al": 4, "O": 61, "Si": 20, "Sr": 15}, "density_g_per_cm3": 3.365, "youngs_modulus_gpa": 50.404, "mean_coordination": 5.051, "mean_bond_length_angstrom": 2.128, "formation_energy_ev_per_atom": -3.188, "bulk_modulus_gpa": 44.998, "shear_modulus_gpa": 19.189, "failures": [], "structure_from_the_learned_potential": {"cubic_cell_side_angstrom": 11.416, "positions_angstrom": {"Al": [[1.837, 0.328, 2.236], [9.909, 7.61, 1.638], [5.025, 2.038, 8.229], [5.329, 7.966, 1.171]], "O": [[5.564, 6.057, 6.45], [5.649, 10.821, 3.949], [7.472, 8.14, 4.976], [8.8, 5.182, 7.033], [5.205, 0.407, 7.621], [9.95, 3.058, 1.52], [3.951, 4.346, 10.903], [8.473, 2.652, 10.504], [4.431, 9.599, 0.621], [1.492, 10.732, 3.659], [6.79, 8.851, 0.376], [5.784, 9.199, 7.306], [3.32, 1.086, 2.586], [3.332, 2.08, 8.644], [0.585, 4.74, 11.334], [2.04, 11.216, 8.189], [3.246, 4.958, 7.309], [3.304, 0.15, 10.506], [1.914, 10.451, 1.027], [9.661, 0.382, 1.945], [3.851, 7.335, 2.004], [9.949, 0.242, 8.895], [7.907, 1.049, 3.998], [7.152, 11.149, 6.061], [9.057, 7.351, 0.145], [8.257, 3.648, 4.423], [6.622, 4.376, 11.003], [8.197, 9.724, 2.831], [10.316, 10.611, 4.198], [0.699, 10.927, 6.096], [9.676, 9.132, 8.128], [0.549, 1.439, 1.888], [6.163, 2.215, 9.513], [7.446, 7.776, 9.479], [0.891, 8.827, 7.616], [0.083, 8.222, 9.944], [6.295, 1.949, 0.743], [1.09, 1.657, 9.758], [11.114, 6.324, 1.866], [5.488, 3.529, 7.319], [1.569, 7.193, 0.356], [5.293, 5.612, 8.999], [2.122, 5.345, 2.14], [7.489, 10.734, 8.562], [5.307, 6.686, 11.322], [10.714, 4.023, 8.444], [3.018, 6.709, 4.288], [10.353, 2.119, 3.969], [2.616, 9.066, 10.271], [3.019, 9.591, 6.228], [8.882, 9.815, 10.542], [5.596, 1.76, 5.041], [2.234, 6.758, 9.158], [10.73, 6.742, 7.874], [8.814, 7.156, 2.933], [10.581, 9.213, 1.948], [4.557, 4.836, 2.993], [9.178, 1.932, 6.273], [11.316, 5.051, 6.005], [6.201, 8.01, 2.746], [0.535, 8.541, 4.759]], "Si": [[3.086, 10.188, 11.373], [8.003, 8.396, 10.83], [7.658, 8.221, 3.413], [9.696, 10.345, 2.726], [4.821, 5.059, 7.495], [3.489, 6.024, 2.899], [8.998, 10.389, 9.007], [10.384, 5.162, 7.322], [6.351, 10.698, 7.391], [11.004, 8.237, 8.404], [5.247, 5.232, 10.623], [1.772, 10.083, 7.066], [1.637, 7.741, 10.232], [6.553, 0.491, 4.755], [8.862, 2.191, 4.73], [10.476, 1.835, 2.377], [1.022, 5.778, 1.017], [6.885, 2.707, 10.879], [2.44, 0.915, 9.331], [0.365, 10.113, 4.688]], "Sr": [[7.753, 7.354, 7.172], [1.76, 6.689, 6.328], [5.009, 8.308, 5.086], [5.967, 4.135, 4.805], [1.69, 8.425, 2.599], [4.953, 8.143, 9.319], [10.468, 1.215, 10.99], [6.33, 11.061, 1.585], [10.058, 5.104, 3.933], [11.24, 1.567, 7.377], [4.118, 3.006, 1.469], [9.545, 4.756, 11.18], [8.064, 3.071, 8.013], [1.993, 4.247, 9.368], [3.593, 0.397, 4.892]]}}, "structure_relaxed_by_dft": {"cubic_cell_side_angstrom": 11.346, "positions_angstrom": {"Al": [[1.886, 0.284, 2.211], [9.876, 7.6, 1.646], [4.982, 2.021, 8.168], [5.283, 7.899, 1.165]], "O": [[5.507, 6.033, 6.373], [5.662, 10.699, 4.034], [7.431, 8.184, 4.952], [8.675, 5.106, 6.958], [5.122, 0.394, 7.529], [10.004, 3.138, 1.567], [3.892, 4.285, 10.813], [8.403, 2.594, 10.515], [4.327, 9.487, 0.636], [1.474, 10.672, 3.64], [6.689, 8.828, 0.318], [5.747, 9.127, 7.227], [3.463, 0.878, 2.507], [3.286, 2.073, 8.558], [0.554, 4.739, 11.212], [2.013, 11.127, 8.172], [3.204, 4.863, 7.217], [3.289, 0.17, 10.465], [1.82, 10.366, 0.977], [9.738, 0.447, 1.933], [3.845, 7.261, 2.056], [9.801, 0.312, 8.81], [7.941, 0.994, 3.971], [7.202, 11.13, 6.113], [8.985, 7.317, 0.188], [8.281, 3.615, 4.285], [6.566, 4.34, 10.882], [8.147, 9.714, 2.748], [10.219, 10.562, 4.198], [0.691, 10.886, 6.07], [9.58, 9.125, 8.064], [0.721, 1.536, 1.907], [6.101, 2.128, 9.477], [7.448, 7.706, 9.417], [0.848, 8.775, 7.568], [0.044, 8.152, 9.889], [6.182, 1.963, 0.792], [1.062, 1.651, 9.713], [11.116, 6.352, 1.853], [5.486, 3.509, 7.287], [1.643, 7.144, 0.321], [5.212, 5.609, 8.921], [2.13, 5.235, 2.077], [7.342, 10.645, 8.617], [5.245, 6.626, 11.256], [10.564, 4.012, 8.45], [2.904, 6.598, 4.27], [10.407, 2.104, 3.982], [2.578, 9.028, 10.131], [3.0, 9.533, 6.185], [8.853, 9.773, 10.502], [5.643, 1.759, 5.001], [2.17, 6.702, 9.027], [10.563, 6.712, 7.804], [8.808, 7.15, 2.959], [10.551, 9.199, 1.935], [4.52, 4.744, 3.014], [9.133, 1.962, 6.231], [11.233, 4.966, 5.997], [6.194, 7.958, 2.706], [0.501, 8.488, 4.752]], "Si": [[3.02, 10.112, 11.28], [7.958, 8.36, 10.777], [7.635, 8.222, 3.389], [9.652, 10.336, 2.697], [4.776, 5.024, 7.419], [3.449, 5.929, 2.905], [8.894, 10.356, 8.965], [10.256, 5.114, 7.279], [6.297, 10.628, 7.357], [10.883, 8.195, 8.347], [5.18, 5.187, 10.532], [1.751, 10.016, 7.03], [1.616, 7.689, 10.125], [6.596, 0.472, 4.766], [8.875, 2.175, 4.671], [10.557, 1.891, 2.377], [1.042, 5.745, 0.972], [6.806, 2.663, 10.842], [2.416, 0.915, 9.282], [0.34, 10.063, 4.67]], "Sr": [[7.713, 7.311, 7.099], [1.724, 6.63, 6.323], [4.953, 8.223, 5.032], [6.03, 4.127, 4.762], [1.679, 8.351, 2.607], [4.991, 8.144, 9.295], [10.387, 1.183, 10.927], [6.11, 11.023, 1.63], [10.099, 5.039, 3.842], [11.174, 1.593, 7.325], [3.978, 2.963, 1.468], [9.461, 4.74, 11.067], [8.013, 3.003, 8.006], [1.945, 4.211, 9.272], [3.626, 0.407, 4.897]]}}, "run_times": ["melt and quench on the learned potential PET-MAD-S 1.6 (with VASP's single points, to correct its pressure), 6 runs (98 to 100 atoms): 5,431 to 6,584 s each on 4 vCPUs (AMD EPYC).", "r²SCAN+rVV10 relaxation in VASP, 6 runs (98 to 100 atoms): 281 to 1,032 s each on 16 vCPUs (AMD EPYC, Intel Xeon).", "r²SCAN response to a field in VASP, 4 runs (98 to 100 atoms): 1,357 to 2,162 s each on 16 vCPUs (AMD EPYC).", "r²SCAN+rVV10 force constants in VASP, 4 runs (98 to 100 atoms): 523 to 1,021 s each on 16 vCPUs (AMD EPYC, Intel Xeon).", "r²SCAN+rVV10 elastic constants in VASP, 6 runs (98 to 100 atoms): 513 to 1,558 s each on 16 vCPUs (AMD EPYC).", "HSE06 levels in VASP, 4 runs (98 to 100 atoms): 141 to 300 s each on 16 vCPUs (AMD EPYC, Intel Xeon).", "r²SCAN optical spectrum in VASP, 4 runs (98 to 100 atoms): 739 to 950 s each on 16 vCPUs (AMD EPYC)."]}